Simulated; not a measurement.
{"formula": "Na2PtSe2", "space_group": "Cmc2_1", "property": "spontaneous polarisation and its reversal", "method": {"name": "r²SCAN, by the Berry phase along a path from a relaxed non-polar structure, at 0 K", "program": "The DFT code, with our own scripts for that structure, the path, the branch and the barrier", "known_error": "In our tests on 22 ferroelectric phases, the polarisation at 0 K was typically 28% from the one measured at finite temperature and usually too high, by half or more in all five with barriers under 5 meV per atom. At worst it was 6.6 times the measured one in SrBi₂Ta₂O₉ and 3.5 times in Sn₂P₂S₆, or 1.9 and 2.3 times other published values, which we took up only after seeing those misses. No measurement tests the barrier or the field."}, "notes": ["The polarisation is the change from the reference, a non-polar structure halfway to the reversed crystal, on the one branch that the Berry phase follows over 7 points of a path from there to the crystal, which are interpolated and not relaxed. It is the charge that this route carries, and one that moves other atoms, or turns whole molecules, can give another size or the opposite sign.", "The reference was relaxed with its symmetry held, and is given with its own axes, origin and order of sites.", "The reference is the top of the path. Another route could be easier.", "The ideal field comes from the path's steepest slope of the energy against the polarisation, with the whole crystal turning over at once. Real crystals switch at far lower fields, by moving the walls between domains, if they don't break down first.", "Of four far references that were found, DFT was given only the one that a learned potential, PET-OMat, chose after relaxing each itself. No value here is the potential's.", "The values leave out spin–orbit coupling.", "The remaining notes are on the crystal's structure and ground state.", "The gap in r²SCAN is typically 20 to 30% too narrow, by our tests."], "caution": "Some of these results are doubtful; see the notes after them.", "structure": {"cell": {"a": 3.709, "b": 10.748, "c": 11.309}, "sites": [["Na", "4a", 0, 0.0618, 0], ["Na", "4a", 0, 0.3253, 0.2287], ["Pt", "4a", 0, 0.3632, 0.882], ["Se", "4a", 0, 0.0511, 0.2611], ["Se", "4a", 0, 0.2225, 0.503]], "relaxed_in": "r²SCAN", "starting_structure": "a calculated one from the Materials Project"}, "values": {"spontaneous_polarisation_μC_per_cm2": 6.0, "switching_barrier_upper_bound_meV_per_atom": 3.6, "polar_well_depth_upper_bound_meV_per_atom": 3.6, "ideal_switching_field_upper_bound_MV_per_cm": 6.7, "its_components_along_the_axes_μC_per_cm2": {"c": -6.0}, "quanta_between_branches_μC_per_cm2": {"c": 80.4}, "shifts_along_the_polarisation_Å": {"Na1": 0.16, "Na2": 0.24, "Pt": 0.0, "Se1": 0.02, "Se2": -0.02}, "reference_band_gap_eV": 1.17, "reference_energy_above_the_crystal_meV_per_atom": 3.6, "reference_structure": {"space_group": "P2_1/c", "cell": {"a": 3.712, "b": 11.459, "c": 5.726, "beta": 110.64}, "sites": [["Na", "4e", 0.3182, 0.1319, 0.6138], ["Pt", "2a", 0, 0, 0], ["Se", "4e", 0.4069, 0.619, 0.3272]]}}, "ground_state": {"method": "r²SCAN", "program": "dft", "energy_above_hull_meV_per_atom": 0, "magnetic_order": "none"}, "notes_on_the_results": {"notes": ["The shifts of the crystal's sites run from the reference to the crystal, and are measured from the mean of the Se atoms. The largest shift in any direction is 0.57 Å, of Na.", "The path has a gap at every point that was calculated.", "The search went on to far references, which take a large shear, or a shift of over 1.2 Å for some atom or 0.56 Å as a root mean square. Their paths' values are printed only for comparison, since a real crystal may well not switch by so long a route.", "A far one, in space group Cmcm, lies 52.3 meV per atom above the crystal. Its unrelaxed path's barrier is 66.4 meV per atom, and it carries 6.0 μC/cm².", "The remaining notes are on the crystal's structure and ground state.", "An estimate puts this formula's other structure higher. It rests on a stored DFT result in the DFT code's r²SCAN+rVV10, shifted by a fit to the scale of the DFT code's r²SCAN. Only the shift depends on a structure that a learned potential relaxed."]}, "run_times": {"this_property": ["r²SCAN relaxation, 3 runs (10 atoms): from 18 s (40 k-points, 4 steps) to 31 s (48 k-points, 9 steps) on 4 vCPUs (AMD EPYC), summing to 74 s.", "r²SCAN relaxation (10 atoms, 160 k-points, 2 steps): 12 s on 16 vCPUs (AMD EPYC).", "r²SCAN single point (10 atoms, 176 k-points): 24 s on 4 vCPUs (AMD EPYC).", "r²SCAN single point with band energies (10 atoms, 48 k-points, bands at 109 k-points): 11 s on 16 vCPUs (AMD EPYC).", "r²SCAN single point with band energies, 10 runs (10 atoms): from 10 s (48 k-points, bands at 10 k-points) to 26 s (40 k-points, bands at 65 k-points) on 4 vCPUs (AMD EPYC), summing to 2.6 min.", "r²SCAN single point with Berry-phase polarisation, 10 runs (10 atoms, 243 k-points): 99 s to 2.8 min each on 4 vCPUs (AMD EPYC), summing to 25 min.", "r²SCAN single point with Berry-phase polarisation, 7 runs (10 atoms, 243 k-points): 41 to 60 s each on 16 vCPUs (AMD EPYC), summing to 6.2 min.", "The learned potential PET-OMat, screening of polarisation-switching paths (10 atoms, 4 paths): 27 s on 4 vCPUs (AMD EPYC).", "Together these used 3.7 vCPU-hours."]}}